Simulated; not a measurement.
{"formula": "Pd8Sn", "space_group": "I4/mmm", "property": "orbital make-up of the electronic states", "method": {"name": "r²SCAN, with Löwdin's projections of the states", "program": "our DFT code", "known_error": "In our tests on 61 crystals, our DFT code and VASP agreed within 0.05 eV on a centre and 1 point on a share nine times in ten, but another choice of orbitals often changes a share by 10 to 60% of itself, and typically moves a centre by 0.1 eV, or by 0.3 for an early metal's d and 0.7 for a metal's p."}, "notes": ["Our DFT code projects the states on free atoms' orbitals, made orthogonal by Löwdin's method, and our own script averages over energy, so counts and shares are approximate.", "A shell's centre is the mean energy of the middle 80% of its filled states, over all its element's atoms, and its marks are the means around their 10% and 90% points. Its count includes its share of the bonds, so a formally empty shell has one too.", "Energies are from the Fermi level, and states are counted down to −12 eV, or −17 for Sn 5s and Sn 5p. A shell may have gaps between its marks, so its centre is a mean and needn't be a level. Weight in a distant band can pull a mark far out, and the centre too.", "Densities of states are of both spins, and are converged to about 5%, except beside narrow peaks and in dips. Those at the Fermi level are averaged over about 0.1 eV, so beside a steep edge they take in its tail.", "The rest of the states lies in shells that aren't named, such as most elements' outer s, or in no orbital, as between the atoms. Most metals' empty p shells aren't projected on, so their neighbours' counts and shares take in part of that weight.", "These states are calculated without spin–orbit coupling, which would split Sn 5p."], "structure": {"cell": {"a": 8.348, "c": 3.967}, "sites": [["Pd", "8h", 0.333, 0.333, 0], ["Pd", "8i", 0.3341, 0, 0], ["Sn", "2a", 0, 0, 0]], "relaxed_in": "r²SCAN", "starting_structure": "a calculated one from the Alexandria database"}, "values": {"filled_shells": {"Pd 4d": {"electrons_per_atom": 9.3, "centre_eV": -2.53, "lower_mark_eV": -4.6, "upper_mark_eV": -0.6}, "Sn 5s": {"electrons_per_atom": 1.3, "centre_eV": -8.34, "lower_mark_eV": -9.4, "upper_mark_eV": -2.7}, "Sn 5p": {"electrons_per_atom": 2.4, "centre_eV": -4.25, "lower_mark_eV": -5.7, "upper_mark_eV": -1.5}}, "states_at_the_fermi_level_per_eV_per_atom": 0.98, "mean_states_per_eV_per_atom_in_ranges_from_the_fermi_level": {"−1.5 to 0 eV": 1.66, "−0.3 to 0 eV": 1.32, "0 to 0.3 eV": 0.64, "0 to 1.5 eV": 0.38}, "shares_at_the_fermi_level_percent": {"Pd 4d": 91, "Sn 5p": 2, "Sn 5s": 1, "the rest": 6}, "states_at_the_fermi_level_per_eV_per_atom_of_its_element": {"Pd 4d": 1.0, "Sn 5s": 0.12, "Sn 5p": 0.18}}, "ground_state": {"method": "r²SCAN", "program": "our DFT code", "energy_above_hull_meV_per_atom": 1, "magnetic_order": "none"}, "notes_on_the_results": {"notes": ["Within 1.5 eV of the Fermi level the density of states, per eV and atom and averaged over about 0.1 eV, is highest (2.26) at −0.75 eV. Within 1.5 eV of the Fermi level it is lowest (0.25) at +1.45 eV."]}, "run_times": {"this_property": ["Our DFT code, r²SCAN single point with density of states (9 atoms, 10×10×10 k-mesh, 18×18×18 k-mesh for the density of states): 51 s on 16 vCPUs (Intel Xeon)."]}}